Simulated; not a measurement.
{"formula": "RuPdPt6", "space_group": "P4/mmm", "property": "Mössbauer parameters", "of": {"nucleus": "99Ru"}, "method": {"name": "r²SCAN", "program": "dft", "known_error": "In our tests its isomer shifts missed 11 measured ones by 0.06 mm/s on average, of a range of 1.9."}, "notes": ["The parameters are for atoms at rest. Velocities are for the γ ray of 89.4 keV. The coupling is eQVzz, for the excited level's tabulated quadrupole moment Q of +231 mb (Stone, IAEA, INDC(NDS)-0833, 2021).", "The hyperfine field rests on the calculated magnetic order, leaves out its orbital and dipolar parts, which can be as large, and isn't given as a value. In our tests on two oxides, with parallel spins, it was 0.9 and 2.9 times the measured one.", "The isomer shift is against Ru metal, from the density at the nucleus by a straight line that is fitted to the measured shifts of 11 sites. Four of those are complex ions, which we calculated in salts of our own choice. We haven't compared this nucleus's calculated couplings with measured ones.", "Spin–orbit coupling is left out, which can move the gradients at and beside Pt. In our tests it moved some heavy elements' by next to nothing, and Bi's in Bi₂Se₃ by over half.", "The gradients are those of the magnetic state, whose order, uneven filling of the orbitals or slight distortion can give a site a gradient or an asymmetry that the structure's symmetry forbids.", "The remaining notes are on the crystal's structure and ground state.", "The magnetic orders were compared without spin–orbit coupling, which is strong on Ru, and can change which is lowest.", "r²SCAN can give a metal moments that are too large, or that the real one lacks, and can choose the wrong order."], "values": {"sites": {"Ru": {"isomer_shift_mm_per_s": -0.39, "quadrupole_coupling_mm_per_s": 0.11, "Vzz_1e21_V_per_m2": 1.43, "asymmetry": 0.52, "Vzz_axis": "along c", "contact_hyperfine_field_T": null}}}, "structure": {"cell": {"a": 3.925, "c": 7.835}, "sites": [["Ru", "1a", 0, 0, 0], ["Pd", "1b", 0, 0, 0.5], ["Pt", "1c", 0.5, 0.5, 0], ["Pt", "1d", 0.5, 0.5, 0.5], ["Pt", "4i", 0, 0.5, 0.2456]], "relaxed_in": "r²SCAN", "starting_structure": "a calculated one from the Alexandria database"}, "ground_state": {"method": "r²SCAN", "program": "dft", "energy_above_hull_meV_per_atom": 7, "magnetic_order": "antiferromagnetic"}, "notes_on_the_results": {"notes": ["At Ru the calculation gives a contact hyperfine field of size 32.7 T.", "By Löwdin's projections, Ru's d orbitals hold 7.07 electrons, and dxy + dx²−y² − (dxz + dyz)/2 − dz² is +0.07, with z along the axis of Vzz. These counts move charge from anions to cations, so they compare only between sites with like neighbours, and to about 0.03 electron. A positive imbalance makes Vzz more positive, but uneven p orbitals, which aren't counted, often outweigh it."]}, "run_times": {"this_property": ["r²SCAN single point with electric field gradients, 2 runs (16 atoms, spin-polarised): 42 s (400 k-points) and 71 s (784 k-points) on 16 vCPUs (AMD EPYC).", "r²SCAN single point (16 atoms, 400 k-points, spin-polarised): 56 s on 16 vCPUs (AMD EPYC).", "Together these used 45 vCPU-minutes."]}}